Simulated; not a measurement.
{"formula": "TiCo", "space_group": "Pm-3m", "property": "optical response and colour of a metal", "method": {"name": "r²SCAN", "program": "dft", "known_error": "In our tests on 21 metals, its reflectance near 633 nm missed the measured one by 4 percentage points in the median, but by 19 to 28 in copper, TiN and AuAl₂, and in an earlier test by 38 in VN."}, "notes": ["The spectrum is that of independent particles, without local fields or spin–orbit coupling. The free electrons' damping isn't calculated, but taken as 0.1 eV. The transitions between bands are smeared by 0.1 eV, and their lifetimes, which would smooth peaks and dips, are left out.", "A reflectance is a flat surface's at normal incidence, and the colour is that of its mirror reflection in daylight. They and ε are means over polarisations. The film is free-standing and has that mean ε, and the sunlight is AM1.5G. The sphere is far smaller than the wavelength, and a value for a range is a mean over photon energy.", "These are the figures of the magnetic order that is given, and can change much with that order. The plasma energy and colour can be far off if the moments are false.", "The lowest plasmon is taken as the first energy at which ε₁ rises through zero with an ε₂ under 2, or under 5 if that zero is sharp. The strongest peak of energy loss can lie far higher. Over 8 eV ε₁ often grazes zero, so the plasmon can be many eV wide, and another zero could have counted. Its energy hasn't been tested against measurement.", "The remaining notes are on the crystal's structure and ground state.", "r²SCAN can give a metal moments that are too large, or that the real one lacks, and can choose the wrong order."], "values": {"unscreened_plasma_energy_of_free_electrons_eV": 4.73, "lowest_plasmon_eV": 8.72, "interband_onset_eV": null, "reflectance_percent": {"450 nm": 54, "550 nm": 48, "633 nm": 47, "650 nm": 47}, "permittivity_at_633_nm": {"ε1": 14, "ε2": 18}, "interband_ε2": {"0.5 eV": 28, "0.75 eV": 23, "1 eV": 9.0, "1.25 eV": 9.7, "1.5 eV": 13, "2 eV": 18, "3 eV": 30, "5 eV": 8.8}, "colour_CIELAB": {"L*": 75, "a*": 2, "b*": -6, "C*": 6}, "sunlight_absorbed_by_an_opaque_piece_percent": 49, "daylight_through_a_10_nm_film_percent": 21, "absorption_of_a_small_sphere_in_water_um2_per_um3": {"400 to 700 nm": 7.3, "700 to 1350 nm": 6.2}, "mean_interband_ε2_from_800_to_2500_nm": 15}, "structure": {"cell": {"a": 2.988}, "sites": [["Ti", "1a", 0, 0, 0], ["Co", "1b", 0.5, 0.5, 0.5]], "relaxed_in": "r²SCAN", "starting_structure": "a calculated one from the Open Quantum Materials Database"}, "ground_state": {"method": "r²SCAN", "program": "dft", "energy_above_hull_meV_per_atom": 0, "magnetic_order": "ferromagnetic"}, "notes_on_the_results": {"notes": ["The mean ε₁ first rises through zero at 1.08 eV, but with an ε₂ of 10 that is too damped to count as a plasmon. The lowest zero that is sharp, or has little loss, is the plasmon at 8.72 eV.", "Up to 8 eV, the mean ε₂ of the transitions between bands has local peaks of 28 at 0.5 eV, 30 at 3.0 eV, 4.2 at 7.0 eV and 3.6 at 7.7 eV. It is already over 1 at 0.3 eV, the lowest energy that is looked at, so no onset is given. A clear window, in which it stays under 1 just above the plasmon, is looked for only where the plasmon lies under 5 eV.", "Between 0.5 and 5 eV, a small sphere of it in water absorbs with its most prominent peak at 1.05 eV, where its cross-section for each volume is 11 μm² per μm³ and ε is −2.3 + 10i. By 5 eV that cross-section has risen further, to 60. The sphere's plasmon needs ε₁ near −3.5 and a small ε₂.", "The remaining notes are on the crystal's structure and ground state.", "The crystal's relaxation began in space group Pmma with 4 atoms in the primitive cell, and ended within 0.03 Å of the higher symmetry of space group Pm-3m."]}, "run_times": {"this_property": ["r²SCAN single point with independent-particle optics (2 atoms, 7,680 k-points, 3,840-point k-mesh for the optics, 36 bands, k·p interpolation between the k-points, spin-polarised): 90 s on 4 vCPUs (Intel Xeon)."]}}